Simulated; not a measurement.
{"formula": "CaGeIrO5", "space_group": "C2/c", "property": "electric field gradients and quadrupole couplings", "method": {"name": "r²SCAN", "program": "dft", "known_error": "These runs use the DFT code's usual PAW data, as the ground state did."}, "notes": ["The gradients are for atoms at rest. Vzz is the tensor's principal value of largest size. A coupling is the size of eQVzz/h, for the isotope's tabulated quadrupole moment Q (Stone, IAEA, INDC(NDS)-0833, 2021). A site's number counts its element's sites in the structure's order.", "Spin–orbit coupling is left out, which can move the gradients at and beside Ir. In our tests it moved some heavy elements' by next to nothing, and Bi's in Bi₂Se₃ by over half.", "The gradients are those of the magnetic state, whose order, uneven filling of the orbitals or slight distortion can give a site a gradient or an asymmetry that the structure's symmetry forbids. Where it makes a site's atoms differ, the largest is given. An NQR line leaves out the hyperfine field of that order, which would split it.", "The gradient at Ir depends on how its open d shell is filled, which spin–orbit coupling, left out here, can change. In our tests on four salts of Fe with nearly degenerate d orbitals, the splittings were mostly 1.6 to 3 times too large.", "The remaining notes are on the crystal's structure and ground state.", "The ground state's two gaps alone don't show whether spin–orbit coupling has inverted the bands.", "With spin–orbit coupling a gap in r²SCAN is usually too narrow, unless the bands are inverted, so it needn't be nearer the real one than the gap without.", "r²SCAN can choose the wrong magnetic order, or give one to a crystal that really has none."], "caution": "The crystal's structure or ground state is in some doubt; see the notes after the results.", "structure": {"cell": {"a": 6.693, "b": 9.03, "c": 7.065, "beta": 114.79}, "sites": [["Ca", "4e", 0, 0.3369, 0.25], ["Ge", "4e", 0, 0.6877, 0.25], ["Ir", "4a", 0, 0, 0], ["O", "4e", 0, 0.0818, 0.25], ["O", "8f", 0.115, 0.2093, 0.6105], ["O", "8f", 0.1845, 0.438, 0.9307]], "relaxed_in": "r²SCAN", "starting_structure": "a calculated one from the Alexandria database"}, "values": {"sites": {"Ca": {"Vzz_1e21_V_per_m2": 5.42, "asymmetry": 0.18, "isotope": "43Ca", "quadrupole_coupling_size_MHz": 5.35, "highest_NQR_line_MHz": 1.14}, "Ge": {"Vzz_1e21_V_per_m2": 2.9, "asymmetry": 0.16, "isotope": "73Ge", "quadrupole_coupling_size_MHz": 13.7, "highest_NQR_line_MHz": 2.28}, "Ir": {"Vzz_1e21_V_per_m2": 33.0, "asymmetry": 0.14, "Vzz_axis": "at 89° to its shortest bond (to O)", "isotope": "191Ir", "quadrupole_coupling_size_MHz": 650, "highest_NQR_line_MHz": 326}, "O1": {"Vzz_1e21_V_per_m2": -7.89, "asymmetry": 0.59, "isotope": "17O", "quadrupole_coupling_size_MHz": 4.89, "highest_NQR_line_MHz": 1.38}, "O2": {"Vzz_1e21_V_per_m2": 10.0, "asymmetry": 0.75, "isotope": "17O", "quadrupole_coupling_size_MHz": 6.21, "highest_NQR_line_MHz": 1.71}, "O3": {"Vzz_1e21_V_per_m2": 11.2, "asymmetry": 0.64, "isotope": "17O", "quadrupole_coupling_size_MHz": 6.92, "highest_NQR_line_MHz": 1.95}}}, "ground_state": {"method": "r²SCAN", "program": "dft", "energy_above_hull_meV_per_atom": 50, "magnetic_order": "antiferromagnetic"}, "notes_on_the_results": {"notes": ["Among the atoms of Ir, Vzz lies along 2 different directions.", "By Löwdin's projections in the DFT code, Ir's d orbitals hold 7.02 electrons, and dxy + dx²−y² − (dxz + dyz)/2 − dz² is +0.22, with z along the axis of Vzz. These counts move charge from anions to cations, so they compare only between sites with like neighbours, and to about 0.03 electron. A positive imbalance makes Vzz more positive, but uneven p orbitals, which aren't counted, often outweigh it.", "The gradient at Ir is less sure than the known error says.", "The remaining notes are on the crystal's structure and ground state.", "In r²SCAN, a gap as narrow as this crystal's is often half the real one, or less.", "Spin–orbit coupling takes the ground state's largest spin moment from 0.21 to 0.11 μB."]}, "run_times": {"this_property": ["r²SCAN single point with electric field gradients (16 atoms, 504 k-points, spin-polarised): 2.5 min on 16 vCPUs (Intel Xeon).", "r²SCAN single point (16 atoms, 504 k-points, spin-polarised): 2.2 min on 16 vCPUs (AMD EPYC).", "Together these used 76 vCPU-minutes."]}}